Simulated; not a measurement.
{"molecule": "Ta(iPr)F4", "what": "The cross section and rate for the ionisation of tetrafluoro(isopropyl)tantalum by electrons, with its polarisability, in the gas", "formula": "C3H7F4Ta", "ligands": {"iPr": "isopropyl"}, "about": "Each species is calculated as one molecule in vacuum, in its lowest form found. Molecules are chosen to fill series, and some have never been made.", "series": ["The ions of TaF4X, in the gas"], "method": {"structure": "The lowest form found of the neutral, a singlet, from starts that the learned potential OrbMol-v2 proposed. It was relaxed in ωB97X-D3(BJ), in PySCF.", "cross_section": "The binary-encounter-Bethe (BEB) model of Kim and Rudd (Phys. Rev. A 50, 3954), a formula with no fitted constant, on the binding and kinetic energies of Hartree–Fock orbitals from PySCF 2.15.1. Those are in def2-TZVP. The level with the largest share (100%) of the orbital that ωB97X-D3(BJ)'s ion lacks is moved to ωB97M-V's vertical ionisation energy, as is any that lies above that, and the others keep Hartree–Fock's energies, which are often too deep. The rates depend strongly on those levels, so they're rougher than the peak. It's the total over all the ions that a collision gives, but leaves out excitation followed by autoionisation. Orbitals of like energies are listed together. Atoms beyond Ne have that basis uncontracted, and SBKJC core potentials, after Huo and Kim (Chem. Phys. Lett. 319, 576). Ionisation from those cores is left out.", "on_G₀W₀'s_levels": "The same sum, on ωB97X-D3(BJ)'s orbitals in that basis, with their binding energies from PySCF's G₀W₀ (density-fitted, by analytic continuation), and with no level moved. Each estimates a band of the photoelectron spectrum, without spin–orbit coupling, though beyond about 20 eV a real band often breaks up into satellites. Levels that DFT puts deeper than 40 eV only keep DFT's energies, and are marked so. A level's make-up is Löwdin's, in the free atoms' orbitals.", "dipole_and_polarisability": "ωB97M-V without its VV10 term, in PySCF, with all electrons in x2c-TZVPPall and diffuse functions. The polarisability is the electronic part alone, from the dipole in small static fields."}, "checks_against_measurements": ["On 1 measured peak cross section of a transition metal's compound, BEB on Hartree–Fock's levels is off by 0.30 Å² (2.0%), but that is too few to judge. BEB on G₀W₀'s levels is off by 9.7%.", "The rates, and the cross sections away from the peak, aren't checked.", "On 23 measured first photoelectron bands of transition metals' compounds (mostly closed shells), G₀W₀ is off by a mean of 0.25 eV (2.6%) and at most 0.7 eV, which passes the limit of 5% that was set beforehand. Their deeper levels aren't checked.", "On 16 measured polarisabilities (of hydrides, halides, three metallocenes and OsO4), ωB97M-V is off by a mean of 0.31 Å³ (3.6%), which passes the limit of 6% that was set beforehand, as do its trends. It had no case like this one, so this counts as unchecked."], "vertical_ionisation_energy_eV": {"ωB97M-V": 10.47, "PBE0-D3(BJ)": 10.31, "r²SCAN-D4": 10.1, "B2GP-PLYP-D3(BJ)": 10.46}, "Hartree–Fock_orbitals_[binding_eV,kinetic_eV,electrons]": [[11.6, 37.0, 2, "moved to the ionisation energy"], [13.9, 32.5, 4], [15.2, 28.9, 2], [15.9, 30.0, 2], [16.8, 41.5, 2], [17.0, 50.2, 2], [17.1, 86.1, 4], [17.5, 82.9, 2], [17.6, 72.5, 2], [18.0, 68.8, 2], [18.1, 78.5, 4], [18.8, 69.6, 2], [18.9, 77.2, 2], [19.5, 71.8, 2], [19.7, 79.1, 2], [20.1, 78.6, 2], [22.2, 34.2, 2], [26.1, 34.9, 2], [29.4, 34.9, 2], [41.8, 107.2, 4], [42.9, 104.4, 4], [53.5, 47.7, 6], [92.2, 36.1, 2], [306.2, 435.9, 6], [715.5, 1013.4, 8]], "BEB_cross_section_Å²": {"12 eV": 0.168, "15 eV": 0.618, "20 eV": 2.6, "30 eV": 7.25, "50 eV": 11.9, "70 eV": 13.7, "100 eV": 14.2, "200 eV": 12.4, "500 eV": 7.88, "1000 eV": 4.94}, "its_peak": {"eV": 98, "Å²": 14.2}, "BEB_rate_coefficient_for_Maxwellian_electrons_m³_per_s": {"kT = 2 eV": {"value": 1.1e-16, "with_the_methods'_highest_and_lowest_ionisation_energies": [1.1e-16, 1.3e-16]}, "kT = 3 eV": {"value": 1.2e-15, "with_the_methods'_highest_and_lowest_ionisation_energies": [1.2e-15, 1.3e-15]}, "kT = 5 eV": {"value": 1e-14, "with_the_methods'_highest_and_lowest_ionisation_energies": [1e-14, 1.1e-14]}, "kT = 10 eV": {"value": 6.9e-14, "with_the_methods'_highest_and_lowest_ionisation_energies": [6.9e-14, 7.1e-14]}}, "on_G₀W₀'s_levels": {"G₀W₀_levels_[binding_eV,kinetic_eV,electrons,make-up]": [[10.6, 38.8, 2, "52% C 2p"], [13.0, 34.1, 4, "64% C 2p, 31% H 1s"], [14.2, 41.0, 2, "47% C 2p, 30% H 1s"], [14.5, 85.6, 2, "92% F 2p"], [14.8, 65.6, 2, "59% F 2p, 28% C 2p"], [14.9, 75.8, 6, "80% F 2p"], [15.1, 70.3, 2, "71% F 2p"], [15.6, 78.4, 4, "88% F 2p"], [15.8, 46.8, 2, "42% C 2p, 36% F 2p"], [15.9, 50.3, 2, "42% F 2p, 36% C 2p"], [16.4, 74.4, 2, "76% F 2p"], [16.6, 44.8, 2, "38% C 2p, 34% F 2p"], [16.9, 68.2, 2, "76% F 2p, 21% Ta 5d"], [17.0, 78.8, 2, "86% F 2p"], [17.4, 78.8, 2, "81% F 2p"], [19.8, 34.8, 2, "33% C 2s, 31% H 1s"], [23.0, 35.8, 2, "49% C 2s, 33% H 1s"], [25.4, 35.7, 2, "63% C 2s, 23% H 1s"], [35.9, 109.6, 4, "93% F 2s"], [36.6, 105.4, 4, "86% F 2s"], [48.1, 46.8, 6, "94% Ta 5p", "DFT's"], [82.3, 36.6, 2, "97% Ta 5s", "DFT's"], [280.1, 435.5, 6, "99% C 1s", "DFT's"], [673.9, 1012.9, 8, "100% F 1s", "DFT's"]], "BEB_cross_section_Å²": {"12 eV": 0.142, "15 eV": 0.794, "20 eV": 3.9, "30 eV": 9.32, "50 eV": 14.5, "70 eV": 16.3, "100 eV": 16.7, "200 eV": 14.4, "500 eV": 9.06, "1000 eV": 5.65}, "its_peak": {"eV": 94, "Å²": 16.8}, "BEB_rate_coefficient_for_Maxwellian_electrons_m³_per_s": {"kT = 2 eV": 1.4e-16, "kT = 3 eV": 1.6e-15, "kT = 5 eV": 1.4e-14, "kT = 10 eV": 8.9e-14}, "agreement": "Its first level, at 10.62 eV, is 2% above ωB97M-V's vertical ionisation energy. Its peak is 18% above that on Hartree–Fock's levels, and its rate at kT = 3 eV is 36% above theirs."}, "in_ωB97M-V": {"dipole_moment_D": 2.38, "mean_polarisability_Å³": 11.8}, "atoms_in_ωB97X-D3(BJ)_Å": "Ta 0.000 0.000 0.000; C 2.316 -1.794 0.265; C 2.061 -0.400 -0.335; C 2.485 -0.290 -1.802; H 1.750 -2.574 -0.270; H 3.385 -2.053 0.185; H 2.047 -1.847 1.333; H 2.593 0.357 0.268; H 2.242 0.696 -2.231; H 3.576 -0.429 -1.894; H 1.990 -1.055 -2.418; F 0.424 0.830 1.641; F -0.896 -1.342 0.944; F -0.426 -0.889 -1.607; F -0.553 1.629 -0.719", "run_times": ["ωB97X-D3(BJ) relaxations of a neutral species, with its vibrations, and its single points in four functionals and with spin–orbit coupling, and its ions at that structure, its Hartree–Fock orbitals and its dipole in small fields, in PySCF (15 atoms): 1,431 s on 8 vCPUs (Intel Xeon).", "ωB97X-D3(BJ) single points of a neutral and its cation, with the neutral's Hartree–Fock orbitals and G0W0 levels, in PySCF (15 atoms): 106 s on 8 vCPUs (AMD EPYC)."]}